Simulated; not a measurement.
{"formula": "ScSi", "space_group": "Cmcm", "property": "an error bar on a formation energy", "method": {"name": "BEEF-vdW's ensemble, starting from the crystal as relaxed in r²SCAN", "program": "VASP 6.6.1", "settings": {"compare": "elements"}, "run_in": "BEEF-vdW", "as_run": ["Energies in BEEF-vdW, by VASP. Each spread is one standard deviation over its ensemble of functionals, with the structures and densities held.", "The crystal was relaxed again in BEEF-vdW, without spin, as its ground state had no moments, and its volume fell by 0.5%."], "by_quantity": ["formation energy: BEEF-vdW, with its ensemble's spread"], "in_general": "The crystal, its elements and competing phases are relaxed in BEEF-vdW, which has an ensemble of variants (Wellendorff et al., 2012). All variants are GGAs with the same dispersion, so their spread misses shared errors. Of our 124 nonmagnetic compounds, 65% had a measured enthalpy within one spread. BEEF-vdW's formation enthalpies averaged 0.18 eV per atom too shallow for insulators, 0.12 for carbides, nitrides and borides, and about right for intermetallics. VASP gives the energies, their parts, forces and stresses, and ASE makes the ensemble's members from the parts. Our own scripts step the structures to their minima, take differences between phases, and work out the members' spread and shares."}, "notes": ["Energies in BEEF-vdW, by VASP. Each spread is one standard deviation over its ensemble of functionals, with the structures and densities held.", "It wasn't set against any competing phase."], "values": {"formation_energy_in_BEEF-vdW_in_eV_per_atom": -0.813, "spread_of_the_formation_energy_over_BEEF-vdW's_ensemble_in_eV_per_atom": 0.125}, "structure": {"cell": {"a": 3.992, "b": 9.892, "c": 3.663}, "sites": [["Sc", "4c", 0, 0.139, 0.25], ["Si", "4c", 0, 0.4193, 0.25]], "relaxed_in": "r²SCAN", "starting_structure": "a calculated one from the Materials Project"}, "notes_on_the_results": {"notes": ["The crystal was relaxed again in BEEF-vdW, without spin, as its ground state had no moments, and its volume fell by 0.5%.", "Formation energy: −0.813 eV per atom, with a spread of 0.125, from hcp Sc (space group P6_3/mmc, ferromagnetic in BEEF-vdW, unlike the real metal) and Si (space group Fd-3m)."], "on_the_method": {"uncertainty_of_the_calculation": {"formation energy": "0.13 eV per atom"}}}, "run_times": {"this_calculation": ["VASP, BEEF-vdW single point (4 atoms, 75 k-points, light settings): 19 s on 16 vCPUs (AMD EPYC).", "The learned potential PET-OMat, finite-difference Hessian to precondition DFT's relaxation, 2 runs (4 atoms): 8 s each on 4 vCPUs (AMD EPYC).", "VASP, BEEF-vdW relaxation, 2 runs (4 atoms, 3 steps): 85 s (256 k-points) and 4.0 min (1,600 k-points) on 16 vCPUs (AMD EPYC).", "VASP, BEEF-vdW single point with its error ensemble, 3 runs: from 25 s (2 atoms, 8×8×8 k-mesh) to 95 s (2 atoms, 2,560 k-points, spin-polarised) on 16 vCPUs (AMD EPYC), summing to 3.4 min.", "Together these used 2.4 vCPU-hours."]}}